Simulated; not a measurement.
{"formula": "YBiRuO6", "space_group": "P-31c", "property": "lattice thermal conductivity", "of": {"temperature_K": 300}, "method": {"name": "harmonic phonons by finite displacements in r²SCAN", "program": "Our DFT code for the forces and phonopy 4.13 for the interpolation, with our own scripts for the force constants and sums", "known_error": "In our tests of r²SCAN, 11 of 136 crystals with a measured structure had an imaginary mode, and in 7 crystals whose lowest mode was at 20i to 73i cm⁻¹, VASP's lay within 9 cm⁻¹ of it."}, "notes": ["The electrons are smeared by 0.15 eV, which weakens any anomaly that comes from the Fermi surface.", "The k-points can move a metal's low modes far: in our tests a denser mesh raised one by half in one metal, and made a large imaginary one real in another.", "The spectrum is that of this magnetic state, and weak moments that the real metal lacks could hide an instability.", "The vibrations are calculated without spin–orbit coupling, which can shift them with such heavy atoms.", "The remaining notes are on the crystal's structure and ground state.", "Without a U, r²SCAN can turn an insulating oxide or halide with moments into a metal.", "The magnetic orders were compared without spin–orbit coupling, which is strong on Ru, and can change which is lowest.", "r²SCAN can give a metal moments that are too large, or that the real one lacks, and can choose the wrong order."], "values": {"conductivity_W_per_m_K": null}, "structure": {"cell": {"a": 5.486, "c": 9.245}, "sites": [["Y", "2c", "1/3", "2/3", 0.25], ["Bi", "2b", 0, 0, 0], ["Ru", "2d", "2/3", "1/3", 0.25], ["O", "12i", 0.0405, 0.3738, 0.6322]], "relaxed_in": "r²SCAN", "starting_structure": "a calculated one from the Alexandria database"}, "ground_state": {"method": "r²SCAN", "program": "our DFT code", "energy_above_hull_meV_per_atom": 112, "magnetic_order": "ferromagnetic"}, "notes_on_the_results": {"notes": ["No conductivity was calculated, since the Boltzmann equation needs every phonon to be real.", "There are imaginary modes at 2 of the 4 wavevectors that were calculated. The lowest calculated mode is 36i cm⁻¹ at M. It has 46% of its kinetic energy on Y, 40% on Bi and 14% on O. Y moves furthest. So in r²SCAN the crystal would distort at 0 K, but that functional can invent such a mode in a magnetic metal. In our test it gave a stable ferromagnet (hcp Co) a mode of about 250i cm⁻¹ in two codes, where PBEsol has a real one at 266 cm⁻¹."]}, "run_times": {"this_property": ["Our DFT code, r²SCAN single point, 77 runs (spin-polarised): from 8 s (18 atoms, 192 k-points) to 8.1 min (36 atoms, 216 k-points) on 16 vCPUs, summing to 3.4 h.", "phonopy, phonon spectrum and thermal properties from given force constants (18 atoms): 3 s on 4 vCPUs (AMD EPYC).", "phonopy, phonon density of states from given force constants (18 atoms): 2 s on 4 vCPUs (AMD EPYC).", "Together these used 55 vCPU-hours."]}}